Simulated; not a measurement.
{"reaction": "SiH3(NMe2) + NH3 → SiH2(NH2)(NMe2) + H2", "what": "Exchange of H in (dimethylamino)silane with NH3, in the gas", "ligands": {"NMe2": "dimethylamido", "NH2": "amido"}, "about": "Each species is calculated as one uncharged molecule in vacuum, in its lowest form found, whatever its form in a real solid, liquid or vapour. Molecules are chosen to fill series, and some have never been made.", "series": ["Exchange of H in SiH3Z with NH3, in the gas", "Exchange of H in SiH3(NMe2) with a co-reactant, in the gas"], "method": {"program": "Our DFT code, in Gaussian basis sets, with all electrons and scalar relativity (X2C).", "structures": "Shapes, conformers and spins were searched with the learned potential OrbMol-v2. The lowest few of each spin were then relaxed in PBE0-D3(BJ), which also gave the harmonic vibrations. That used x2c-TZVPPall on C and H, and the energies' basis on other atoms.", "energies": "Single points on those structures, each with a search for lower electronic states, in x2c-TZVPPall (quadruple zeta from K on) with added diffuse functions, and with no counterpoise correction. Open shells are unrestricted, and so is a singlet where that lowers it. Each species has the spin that is lowest in ωB97M-V, which is the main method. ωB97M(2) is a double hybrid.", "CCSD(T)": "On restricted Hartree–Fock orbitals, in x2c-TZVPPall, plus MP2's change on going to x2c-QZVPPall with added diffuse functions. Hf to Hg instead have cc-pwCVTZ-PP and cc-pwCVQZ-PP, with core potentials. The valence is correlated, with any shells just under it, and the rest is frozen. It isn't extrapolated to a complete basis.", "ωB97M-V in PySCF": "A repeat in a second code, PySCF, on the same structures, in def2-TZVPPD, which has core potentials beyond Kr and otherwise no relativity.", "thermal_terms": "An ideal gas at 1 bar, of rigid rotors with PBE0-D3(BJ)'s unscaled harmonic vibrations. The entropy of modes under about 100 cm⁻¹ is damped by Grimme's formula. Only one conformer counts, so entropies and free energies of floppy molecules are rough. All the methods share these terms, and the spin–orbit shift.", "charges_and_bond_orders": "Intrinsic charges and spin populations come from our DFT code's own form of intrinsic atomic orbitals, and bond orders are Wiberg–Mayer indices in similar orbitals.", "spin_orbit_coupling": "Only degenerate radicals' first-order lowering is counted, from their PBE0 orbitals, or for a free atom from our DFT code's built-in PBE atom."}, "check_against_measurements": "On 30 measured exchange enthalpies (nearly all the mean, per ligand, of replacing all of a centre's halides, methyls or hydrides with HF or water), ωB97M-V is off by a mean of 5 kJ/mol (11%), and passes the marks that were set beforehand. Its changes between like molecules are 19% off, and 58 of the 58 clear ones have the right sign. The other methods' mean errors are PBE0-D3(BJ) 15% on 32, r²SCAN-D4 10% on 32, ωB97M(2) 9.7%, CCSD(T) 7.6%. Cases that the two ωB97M functionals were probably fitted to don't count for those.", "check_of_the_search": "Of 139 random reactions that were searched again, with 2.5 times the effort and other random starts, 0 of 263 species and 2 of 32 saddles came out over 4 kJ/mol lower. The largest fall in a barrier was 41 kJ/mol (13%). The reaction enthalpies moved by a mean of 0.1 kJ/mol (0.04%). That leaves out 1 whose repeat hadn't ended.", "products_less_reactants": {"enthalpy_at_298_K_kJ_per_mol": {"ωB97M-V": -54.4, "PBE0-D3(BJ)": -49.8, "r²SCAN-D4": -56.8, "ωB97M(2)": -53.4, "CCSD(T)": -54.8, "ωB97M-V in PySCF": -55.0}, "agreement": "The 6 values agree on its sign. They span 7 kJ/mol, or 13% of ωB97M-V's.", "its_parts_kJ_per_mol": {"ωB97M-V electronic energy": -42.3, "spin–orbit shift": 0.0, "PBE0-D3(BJ) zero-point energy": -14.6, "heating to 298 K": 2.5}, "PBE0-D3(BJ)_entropy_at_298_K_J_per_mol_K": -28, "ωB97M-V_Gibbs_energy_at_1_bar_kJ_per_mol": {"298 K": -46, "500 K": -41, "700 K": -37}, "D3(BJ)_dispersion's_part_of_PBE0's_value_kJ_per_mol": -4.0}, "barrier": {"path": "One step, in the reactant's spin, in which one molecule of the co-reactant binds to the centre, and passes a hydrogen to the leaving ligand's donor atom. No other mechanism was searched, and one may be faster. Any complex of the two reactants isn't calculated here. Where a Lewis acid meets a base such as NH3 or H2O, the barrier from their complex can be higher by 100 kJ/mol or more.", "search": "It's the lowest found in 24 tries with the learned potential OrbMol-v2, refined in PBE0-D3(BJ). Only the potential's own saddle, which lies close by, was followed downhill to both sides.", "check_against_measurements": "This kind of step is unchecked, as the check had no such case. A check on 9 measured activation energies (of β-hydride elimination from alkyls of B, Al and Ga, and of the decay of SiH4, Si2H6 and GeH4) missed its marks, as only 5 gave a saddle in PBE0. With ωB97M-V added for such saddles, 9 of the same cases give one, and ωB97M-V is off by a mean of 10 kJ/mol (6.3%), and most on Si2H6, whose saddle lies under its products. Its changes between like molecules are 83% off, and too few are clear for a verdict.", "from_the_separate_reactants_to_the_saddle_without_tunnelling": {"enthalpy_at_298_K_kJ_per_mol": {"ωB97M-V": 146.4, "PBE0-D3(BJ)": 130.2, "r²SCAN-D4": 129.2, "ωB97M(2)": 151.7, "CCSD(T)": 153.2, "ωB97M-V in PySCF": 145.6}, "agreement": "The 6 values agree on its sign. They span 24 kJ/mol, or 16% of ωB97M-V's.", "its_parts_kJ_per_mol": {"ωB97M-V electronic energy": 154.0, "spin–orbit shift": 0.0, "PBE0-D3(BJ) zero-point energy": -1.3, "heating to 298 K": -6.2}, "PBE0-D3(BJ)_entropy_at_298_K_J_per_mol_K": -157, "ωB97M-V_Gibbs_energy_at_1_bar_kJ_per_mol": {"298 K": 193, "500 K": 226, "700 K": 258}, "D3(BJ)_dispersion's_part_of_PBE0's_value_kJ_per_mol": -9.1}, "saddle_in_PBE0-D3(BJ)": {"imaginary_wavenumber_cm⁻¹": 1376, "breaking": [{"bond": "N–H", "length_Å": 1.228, "order": 0.48}, {"bond": "Si–H", "length_Å": 1.865, "order": 0.3}], "forming": [{"bond": "H–H", "length_Å": 1.11, "order": 0.33}, {"bond": "Si–N", "length_Å": 1.878, "order": 0.57}], "moving_hydrogen's_intrinsic_charge_e": 0.25, "centre's_intrinsic_charge_e": 0.96, "atoms_Å": "Si 0.000 0.000 0.000; H 0.747 0.110 1.303; H -0.235 1.429 -0.338; H -0.623 -0.284 -1.735; C -2.303 -1.628 -0.253; N -1.175 -1.148 0.507; C -1.225 -1.612 1.876; H -3.249 -1.256 0.161; H -2.346 -2.724 -0.232; H -2.229 -1.304 -1.289; H -0.359 -1.261 2.434; H -1.240 -2.708 1.912; H -2.128 -1.255 2.388; N 1.450 -0.532 -1.068; H 0.472 -0.452 -1.807; H 2.261 0.074 -1.111; H 1.741 -1.493 -0.934"}}, "rates": {"method": "Transition-state theory for this one path, with no tunnelling or recrossing, for a free precursor molecule in 100 Pa of the co-reactant. It's capped where the step or its reverse would outrun the collisions of hard spheres 5 Å across. Where the two bind by over about 90 kJ/mol, most of the precursor can be held as their complex, and reacts more slowly than this. It's the forward rate alone, in the high-pressure limit, so a small molecule at a reactor's pressure can be far slower, and a surface far faster. The rates aren't checked against measurements, and an error of 10 kJ/mol changes one 8-fold at 300 °C. The methods share their entropies, whose error can be tenfold too, and isn't in the spread.", "200 °C": {"log10_of_the_rate_per_s": {"ωB97M-V": -14.4, "PBE0-D3(BJ)": -12.6, "r²SCAN-D4": -12.5, "ωB97M(2)": -15.0, "CCSD(T)": -15.2}, "spread_across_methods_in_powers_of_ten": 2.6, "in_ωB97M-V": {"set_by": "the saddle", "ΔH_kJ_per_mol": 146, "log10_of_the_prefactor_of_exp(−ΔH/RT)_per_s": 1.7}}, "300 °C": {"log10_of_the_rate_per_s": {"ωB97M-V": -11.6, "PBE0-D3(BJ)": -10.1, "r²SCAN-D4": -10.0, "ωB97M(2)": -12.0, "CCSD(T)": -12.2}, "spread_across_methods_in_powers_of_ten": 2.2, "in_ωB97M-V": {"set_by": "the saddle", "ΔH_kJ_per_mol": 147, "log10_of_the_prefactor_of_exp(−ΔH/RT)_per_s": 1.8}}, "400 °C": {"log10_of_the_rate_per_s": {"ωB97M-V": -9.5, "PBE0-D3(BJ)": -8.2, "r²SCAN-D4": -8.2, "ωB97M(2)": -9.9, "CCSD(T)": -10.0}, "spread_across_methods_in_powers_of_ten": 1.9, "in_ωB97M-V": {"set_by": "the saddle", "ΔH_kJ_per_mol": 148, "log10_of_the_prefactor_of_exp(−ΔH/RT)_per_s": 1.9}}}, "species": [{"species": "SiH3(NMe2)", "name": "(dimethylamino)silane", "formula": "C2H9NSi", "spin": "singlet", "starts_relaxed": {"by the learned potential": 16, "by DFT, until clearly higher": 1}, "in_PBE0-D3(BJ)": {"bonds_to_the_centre": [{"ligand": "H", "count": 2, "distances_Å": {"Si–H": 1.485}, "bond_order": 0.95, "relaxed_force_constant_N_per_m": 281, "ligand's_intrinsic_charge_e": -0.14}, {"ligand": "H", "count": 1, "distances_Å": {"Si–H": 1.497}, "bond_order": 0.89, "relaxed_force_constant_N_per_m": 265, "ligand's_intrinsic_charge_e": -0.17}, {"ligand": "NMe2", "count": 1, "distances_Å": {"Si–N": 1.717}, "bond_order": 0.89, "relaxed_force_constant_N_per_m": 412, "ligand's_intrinsic_charge_e": -0.34}], "angles_degrees": {"H–Si–H": [107, 111], "H–Si–N": [108, 115]}, "centre's_charge_e": {"intrinsic": 0.79, "Bader": 2.82}, "dipole_moment_D": 0.99, "highest_filled_level_eV": -6.41, "orbital_gap_eV": 6.18, "zero_point_energy_kJ_per_mol": 281.1, "entropy_at_298_K_J_per_mol_K": 327, "strongest_harmonic_infrared_bands_[cm⁻¹,km/mol]": [[968, 325], [2151, 180], [2220, 212], [2979, 172], [3036, 86]], "atoms_Å": "Si 0.000 0.000 0.000; H 1.005 0.355 1.035; H -0.252 1.139 -0.920; H 0.577 -1.113 -0.817; C -2.717 -0.408 0.069; N -1.474 -0.368 0.800; C -1.480 -1.180 1.992; H -3.546 -0.082 0.707; H -2.961 -1.416 -0.300; H -2.676 0.263 -0.791; H -0.539 -1.070 2.533; H -1.625 -2.249 1.778; H -2.289 -0.866 2.663"}}, {"species": "NH3", "name": "ammonia", "formula": "H3N", "smiles": "N", "spin": "singlet"}, {"species": "SiH2(NH2)(NMe2)", "name": "amino(dimethylamino)silane", "formula": "C2H10N2Si", "spin": "singlet", "starts_relaxed": {"by the learned potential": 32, "by DFT, until clearly higher": 2}, "in_PBE0-D3(BJ)": {"bonds_to_the_centre": [{"ligand": "H", "count": 2, "distances_Å": {"Si–H": 1.494}, "bond_order": 0.87, "relaxed_force_constant_N_per_m": 267, "ligand's_intrinsic_charge_e": -0.19}, {"ligand": "NH2", "count": 1, "distances_Å": {"Si–N": 1.712}, "bond_order": 0.9, "relaxed_force_constant_N_per_m": 400, "ligand's_intrinsic_charge_e": -0.36}, {"ligand": "NMe2", "count": 1, "distances_Å": {"Si–N": 1.713}, "bond_order": 0.87, "relaxed_force_constant_N_per_m": 427, "ligand's_intrinsic_charge_e": -0.35}], "angles_degrees": {"H–Si–H": [108], "H–Si–N": [103, 104, 116, 117], "N–Si–N": [110]}, "centre's_charge_e": {"intrinsic": 1.08, "Bader": 2.95}, "dipole_moment_D": 0.86, "highest_filled_level_eV": -6.27, "orbital_gap_eV": 6.07, "zero_point_energy_kJ_per_mol": 330.7, "entropy_at_298_K_J_per_mol_K": 361, "strongest_harmonic_infrared_bands_[cm⁻¹,km/mol]": [[324, 117], [950, 273], [2161, 198], [2187, 139], [2983, 188]], "atoms_Å": "Si 0.000 0.000 0.000; H -0.394 -1.179 -0.830; H -1.080 1.023 -0.090; N 0.274 -0.692 1.542; H -0.124 -1.584 1.778; H 0.460 -0.133 2.357; C 1.340 2.028 -1.325; N 1.402 0.845 -0.506; C 2.701 0.219 -0.491; H 2.060 2.778 -0.976; H 1.568 1.819 -2.380; H 0.344 2.471 -1.278; H 3.463 0.916 -0.121; H 2.695 -0.648 0.171; H 3.014 -0.112 -1.491"}}, {"species": "H2", "name": "hydrogen", "formula": "H2", "smiles": "[H][H]", "spin": "singlet"}], "run_times": ["search over shapes, conformers and spins, with the learned potential OrbMol-v2, 4 runs (2 to 15 atoms): 10 to 51 s each on 4 vCPUs (AMD EPYC).", "PBE0-D3(BJ) relaxations and vibrations, in our DFT code, 4 runs (2 to 15 atoms): 3 to 94 s each on 4 vCPUs (AMD EPYC).", "single points in four functionals, with PBE0's charges and bond orders, in our DFT code, 4 runs (2 to 15 atoms): 10 to 91 s each on 4 vCPUs (AMD EPYC).", "CCSD(T) in a triple-zeta basis, and MP2 in a quadruple-zeta one, in our DFT code, 3 runs (13 to 17 atoms): 14 to 61 s each on 16 vCPUs (AMD EPYC).", "CCSD(T) in a triple-zeta basis, and MP2 in a quadruple-zeta one, in our DFT code, 2 runs (2 to 4 atoms): 3 s each on 4 vCPUs (AMD EPYC).", "search for the saddle point, with the learned potential OrbMol-v2 (17 atoms): 246 s on 4 vCPUs (AMD EPYC).", "PBE0-D3(BJ) saddle search and vibrations, in our DFT code (17 atoms): 58 s on 8 vCPUs (AMD EPYC).", "single points in four functionals, with PBE0's charges and bond orders, in our DFT code (17 atoms): 65 s on 8 vCPUs (AMD EPYC)."]}